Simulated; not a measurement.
{"kind": "the pinning of a ferroelectric domain wall by a point defect", "material": "HfO₂", "phase": "the polar orthorhombic phase (Pca2₁), with its long axis a, its polar and spacer layers of oxygen stacked along b, and its polar axis c. Its non-polar parent is taken as the cubic fluorite", "condition": "on its own relaxed lattice", "wall": "head-to-tail 90° wall on (011), a twin that exchanges b and c, by the operation (a,c,b)", "domains": "B is A under the operation (a,c,b) about a cation's site of the cubic fluorite. The tetragonal pattern is the oxygen columns' alternating shift along a.", "route": "As the wall moves, each oxygen stays within its own tetrahedron of cations.", "defect": "Y in place of Hf paired with a vacancy of O, with a charge of +1", "site": "at (0, 0, 0) and (0.25, −0.25, −0.25) of the non-polar parent's cell. The oxygen's site has 3 cation neighbours in A and 3 in B", "method": "Plane-wave PAW DFT at 0 K, with no applied field and no zero-point energy, in our DFT code, whose builds are named with the runs below. The main method is r²SCAN+rVV10, on whose forces the structures were relaxed. The periodic cell has 264 sites and two walls, and is 39 Å long. Its vectors are held at the clean cell's, midway through a step. The defect repeats every 8.8 Å along the wall, one to 74 Å², and every energy is for that area. A uniform background balances its charge, with no correction. Its images make a charged sheet, whose field can attract a wall that is more polarisable than a domain. One wall was put at 4 places, 3.6 Å apart. At each, the defect began on its own site, wherever the switching had carried that, and its diffusion wasn't searched. Deep in a domain the defect lies 12.2 Å or more from either wall. Each time DFT relaxed it, the learned potential PET-MAD then relaxed 11 shaken copies, and DFT tried the lowest other forms that it found, and those from the wall's other places, if any. PET-MAD also relaxed up to 24 starts each time with one nearby oxygen moved by about 1 Å. DFT tried up to three low forms from those, and any like forms from the other places, short of a hop, which lowered none of the structures. Switching carries one part of the defect along, and a wall that leaves it behind wasn't calculated. A wall's stated distance leaves out any slide or lean of under a fifth of a step. At its lowest place, the host's moves and any empty site count from a clean cell whose wall lies only about there, which can shift them by 0.1 Å or more. A climbing elastic band joins each place to the next. It began on the clean wall's path, and on another too where PET-MAD found a lower one from other orders of the moving rows. The values in r²SCAN, PBEsol, LDA and HSE06 are single points on the main method's structures, stretched to each one's own lattice, which tend to agree better than separate relaxations would. Our DFT code's energies are on a shifted 2×2×1 k-mesh, at a cutoff of 540 eV (510 in HSE06). Its search for lower electronic states was on for each of those points, which were closed shells, without spin.", "numerical_checks": "For 55 cases in AlN, GaN and ZnO, a cell of 1.5 or 2 times the area, with longer columns, changed 54 bindings by 0.012 eV on average (7% of their mean size, and 0.15 eV at most, though some under 0.04 eV rose by half or more), and one by 0.22 eV, or 46% (GaN's N vacancy with a charge of +3, which took another form in the wider cell). But the barrier through the defect, less the clean wall's, fell in 46 of the 47 that have one, on average by about 100% of its mean size, and in nine enough to change its sign. For three defects in PbTiO₃, at 2.25 times the area, those two changes were 27% and 87%. For six at HfO₂'s Pbca wall, at twice the area, they were 7% and 104%, and for a charged vacancy the second changed sign. At another of HfO₂'s (010) walls three bindings fell by 8 to 38%, most for a charged vacancy that had held the wall partway through a step. So barriers, and such bindings, hold only for the cell that is named. Other walls of fluorites, and the niobates, hadn't been compared so. In 16 cases VASP's bindings on the same structures differed by 4% on average. Three times as many shaken copies changed none of 15 defects in AlN, HfO₂ and PbTiO₃ by over 1 meV, but shakes can miss a lower form altogether. Only fluorites can have had such starts, and the method says if they did. ", "series": ["The head-to-tail 90° wall on (011), a twin that exchanges b and c, by the operation (a,c,b), moving so that each oxygen stays within its own tetrahedron of cations, in HfO₂, on its own relaxed lattice, with a defect at (0, 0, 0) and (0.25, −0.25, −0.25) of the non-polar parent's cell, in a supercell of 264 sites, changing the defect", "The head-to-tail 90° wall on (011), a twin that exchanges b and c, by the operation (a,c,b), moving so that each oxygen stays within its own tetrahedron of cations, with Y in place of a cation paired with a vacancy of O, with a charge of +1, at (0, 0, 0) and (0.25, −0.25, −0.25) of the non-polar parent's cell, in a supercell of 264 sites, changing the crystal"], "lab_check": "No measured wall energy, barrier or binding energy was found for HfO₂ or ZrO₂, so these values are unchecked. Of the first twelve 180° walls calculated in Hf₀.₅Zr₀.₅O₂, the main method's lowest is the one that is locally Pbca, which is the one that has been imaged (PMC8814215). That is a weak test, since earlier calculations agree. A preprint's line scans find more La at two of HfO₂'s walls than in the domains (arXiv:2603.15041), and our mark, set beforehand, was that La paired with a vacancy binds by over 0.05 eV at more than half of the walls. It does so at four of the six that were calculated, one of them by only 0.07 eV, and the other two give no binding, since the vacancy hops. That too is weak, as it tests only a sign, and our rule for telling a hop was settled after those runs.", "doubts": ["Some of these results are doubtful; see the notes after them."], "frame": "The wall lies in the xy plane, with the domain A above it and B below, and a step moves it upwards, so that B grows. From the non-polar parent, A's cations are shifted against its anions towards +x, and B's towards −x, and at a 90° wall both towards +z as well. A row is a line of atoms along x.", "meanings": "The binding energy is how far the lowest of the wall's places lies below the defect deep in the domain that it prefers. It's about zero or negative for a defect that repels the wall. It's counted from the named site, and another may be far lower even in a domain. The highest climb is the largest rise from any place to a later one as the wall passes, where steps beyond those calculated are taken to have the clean barrier.", "binding_energy_eV": {"r²SCAN+rVV10": 0.72, "r²SCAN": 0.666, "PBEsol": 0.664, "LDA": 0.726, "HSE06": 0.657}, "energy_deep_in_B_less_that_deep_in_A_eV": {"r²SCAN+rVV10": 0.0, "r²SCAN": 0.001, "PBEsol": 0.0, "LDA": 0.0, "HSE06": 0.002}, "clean_wall's_barrier_eV": {"r²SCAN+rVV10": 0.069, "r²SCAN": 0.064, "PBEsol": 0.079, "LDA": 0.088, "HSE06": 0.06}, "highest_climb_to_pass_the_defect_upwards_and_downwards_eV": {"r²SCAN+rVV10": [0.789, 0.789], "r²SCAN": [0.731, 0.73], "PBEsol": [0.742, 0.742], "LDA": [0.814, 0.814], "HSE06": [0.719, 0.717]}, "agreement": "The methods agree on the sign of the defect's binding energy to the wall, and span 10% of the largest value. The methods agree on the sign of the highest climb to pass the defect, in the harder direction, less the clean wall's barrier, and span 9% of the largest value.", "as_the_wall_passes": {"states": ["defect deep in A", "wall 1.3 Å below the pair's middle", "defect deep in B"], "energies_eV": {"r²SCAN+rVV10": [0.0, -0.72, 0.0], "r²SCAN": [0.0, -0.666, 0.001], "PBEsol": [0.0, -0.664, 0.0], "LDA": [0.0, -0.726, 0.0], "HSE06": [0.0, -0.657, 0.002]}}, "in_r²SCAN+rVV10": {"clean_wall_energy_mJ_per_m2": 348, "single_domain": {"lattice_Å": {"a": 5.231, "b": 5.018, "c": 5.043}, "change_of_polarisation_as_the_wall_passes_by_Berry_phases_µC_per_cm2": 76.6}, "deep_in_A": {"Y in place of Hf": {"distances_to_the_nearest_counter_ions_Å": [2.12, 2.2, 2.22, 2.23, 2.25, 2.27, 3.0, 3.32], "Bader_charge": 2.22}, "a vacancy of O": {"distances_of_the_nearest_counter_ions_from_the_empty_site_Å": [2.27, 2.28, 2.34, 3.27]}, "from_the_first_part_to_the_second_Å": [-0.65, 0.6, -2.09], "furthest_move_of_a_host_atom": "O, by 0.34 Å"}, "deep_in_B": {"Y in place of Hf": {"distances_to_the_nearest_counter_ions_Å": [2.12, 2.2, 2.22, 2.23, 2.25, 2.27, 3.01, 3.32], "Bader_charge": 2.22}, "a vacancy of O": {"distances_of_the_nearest_counter_ions_from_the_empty_site_Å": [2.27, 2.28, 2.34, 3.27]}, "from_the_first_part_to_the_second_Å": [0.65, 0.61, -2.09], "furthest_move_of_a_host_atom": "O, by 0.34 Å"}, "at_the_lowest_of_the_wall's_places": {"Y in place of Hf": {"distances_to_the_nearest_counter_ions_Å": [2.11, 2.18, 2.22, 2.24, 2.25, 2.28, 2.96, 3.41], "Bader_charge": 2.22}, "a vacancy of O": {"distances_of_the_nearest_counter_ions_from_the_empty_site_Å": [2.19, 2.32, 2.56, 2.8]}, "from_the_first_part_to_the_second_Å": [-0.15, 0.76, -2.05], "furthest_move_of_a_host_atom": "O, by 0.38 Å"}}, "from_the_last_filled_level_to_the_first_empty_one_on_the_k-mesh_deep_in_A_deep_in_B_and_at_the_lowest_place_eV": {"about": "The charged sheet bends the bands across this cell, which can narrow these by 1 eV or more, and in a squat cell its images can widen them. So they're neither the crystal's gap nor a lone defect's level.", "r²SCAN+rVV10": [3.54, 3.54, 3.98], "HSE06": [4.6, 4.59, 5.06], "with_the_walls_and_no_defect": {"r²SCAN+rVV10": 4.98, "HSE06": 6.11}}, "structure_in_r²SCAN+rVV10": {"about": "The atoms within 3.9 Å of the first-named part of the defect at the lowest of the wall's places, in Å from it.", "atoms": ["Y 0.000 0.000 0.000", "O 1.747 -0.885 -0.792", "O -1.708 -1.328 -0.305", "O -0.115 1.188 1.867", "O 0.182 -1.573 1.590", "O 1.318 1.799 -0.325", "O -1.797 1.389 -0.241", "O -0.144 -1.697 -2.422", "Hf 0.139 -0.271 3.385", "Hf 1.761 2.357 1.715", "O 3.000 0.611 1.510", "O -1.846 -0.790 2.775", "Hf -1.690 -2.550 1.593", "Hf -3.482 -0.247 -0.205", "Hf -1.674 2.679 1.562", "Hf 3.578 -0.245 -0.197", "O 1.288 -3.422 -0.189", "Hf 1.708 -2.624 -1.963", "Hf -1.966 2.555 -1.935", "Hf 1.811 -2.877 1.763", "Hf 1.856 2.715 -1.986", "Hf -1.819 -2.860 -1.862"]}, "notes_on_the_results": {"doubts": ["The potential steps by 0.10 V at the wall, and the periodic cell distorts that, which can move this charged defect's energies by about 0.05 eV.", "At 3 of its places the flat wall was no minimum, and all or part of it moved with no barrier.", "The wall rested on only one side of the defect, so no band passes it, and the highest climb is only an estimate from the clean barrier."]}, "run_times": ["r²SCAN+rVV10 relaxation of the unit cell in our DFT code, with starts or steps proposed by the learned potential PET-MAD, and its Berry phases (12 atoms): 73 s on 8 vCPUs (AMD EPYC).", "r²SCAN+rVV10 relaxations and elastic bands of a clean wall in our DFT code, with starts or steps proposed by the learned potential PET-MAD (132 atoms): 3,622 s on 8 vCPUs (AMD EPYC).", "r²SCAN+rVV10 single points in our DFT code, with a search for lower electronic states (132 atoms): 1,053 s on 8 vCPUs (AMD EPYC).", "r²SCAN+rVV10 relaxations and elastic bands of the clean wall in the defect's cell, in our DFT code, with starts or steps proposed by the learned potential PET-MAD (264 atoms): 4,125 s on 32 vCPUs (AMD EPYC).", "r²SCAN+rVV10 relaxations of the defect with the wall at one place, in our DFT code, with starts or steps proposed by the learned potential PET-MAD, 6 runs (263 atoms): 1,029 to 3,351 s each on 16 vCPUs (Intel Xeon).", "r²SCAN+rVV10 relaxations in our DFT code, where the defect's forms at the wall's places differed, from each other's (263 atoms): 6,796 s on 16 vCPUs (Intel Xeon 6975P-C).", "a search by the learned potential PET-MAD for forms of the defect with one anion moved far, and r²SCAN+rVV10 relaxations in our DFT code of any low ones, 6 runs: 237 to 365 s each on 16 vCPUs (AMD EPYC, Intel Xeon).", "r²SCAN+rVV10 single points in our DFT code, with a search for lower electronic states, 2 runs (263 to 264 atoms): 2,126 to 2,160 s each on 16 vCPUs (AMD EPYC, Intel Xeon 6975P-C).", "r²SCAN relaxation of the unit cell in our DFT code, with starts or steps proposed by the learned potential PET-MAD, and its Berry phases (12 atoms): 61 s on 8 vCPUs (AMD EPYC).", "r²SCAN single points in our DFT code, with a search for lower electronic states, 2 runs (263 to 264 atoms): 1,973 to 3,121 s each on 16 vCPUs (AMD EPYC, AMD EPYC 9755).", "PBEsol relaxation of the unit cell in our DFT code, with starts or steps proposed by the learned potential PET-MAD, and its Berry phases (12 atoms): 63 s on 8 vCPUs (AMD EPYC).", "PBEsol single points in our DFT code, with a search for lower electronic states, 2 runs (263 to 264 atoms): 414 to 509 s each on 16 vCPUs (AMD EPYC).", "LDA relaxation of the unit cell in our DFT code, with starts or steps proposed by the learned potential PET-MAD, and its Berry phases (12 atoms): 55 s on 8 vCPUs (AMD EPYC).", "LDA single points in our DFT code, with a search for lower electronic states, 2 runs (263 to 264 atoms): 451 to 508 s each on 16 vCPUs (AMD EPYC).", "HSE06 relaxation of the unit cell in our DFT code, with starts or steps proposed by the learned potential PET-MAD (12 atoms): 63 s on 8 vCPUs (AMD EPYC).", "HSE06 single points in our DFT code, with a search for lower electronic states, 2 runs (263 to 264 atoms): 155 to 263 s each on one H100."]}